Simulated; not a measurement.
{"material": "amorphous La₅₈Nb₄₂ oxide", "nominal_atomic_percent": {"La": 19.86, "Nb": 14.38, "O": 65.75}, "how_its_cells_were_made": "The learned potential PET-MAD-S 1.6 cooled 6 melts of about 99 atoms (starting temperature 3400 to 4300 K) at 75 to 94 K/ps, with its pressure corrected to DFT's, to 45% of their starting temperature, and then to 300 K in a few ps. VASP, in r²SCAN+rVV10 without spin, then relaxed each glass's atoms and volume at 0 K. Springs kept the hot anions from pairing. So fast a quench leaves more disorder than a real glass has, and the composition may really crystallise or unmix.", "cell": "Number 1 of 6. One cell's values scatter about the glass's.", "atoms_in_the_cell": {"La": 20, "Nb": 14, "O": 65}, "structure": {"method": "A learned potential's quench, last relaxed in r²SCAN+rVV10 by our DFT code.", "cubic_cell_side_angstrom": 11.592, "positions_angstrom": {"La": [[0.62, 7.59, 11.42], [6.84, 4.28, 1.1], [11.54, 6.29, 7.98], [5.19, 5.98, 4.21], [2.68, 0.3, 11.08], [3.5, 9.2, 2.13], [8.14, 10.61, 7.56], [9.96, 7.8, 4.87], [10.7, 1.9, 8.95], [9.01, 10.69, 11.48], [7.56, 7.51, 9.94], [6.78, 2.68, 5.56], [11.09, 2.04, 1.22], [3.92, 2.61, 2.96], [10.09, 4.08, 4.53], [3.41, 1.47, 7.62], [2.34, 8.44, 5.55], [8.9, 11.57, 3.86], [1.56, 5.9, 2.74], [5.13, 4.8, 8.65]], "Nb": [[6.39, 1.68, 9.47], [2.01, 4.44, 6.15], [1.04, 1.32, 4.68], [3.07, 8.27, 9.35], [5.12, 11.36, 4.85], [6.0, 0.37, 1.12], [7.25, 8.18, 2.19], [11.32, 10.56, 6.29], [10.03, 5.09, 0.09], [0.13, 9.96, 2.13], [1.67, 3.6, 10.46], [3.78, 5.63, 0.04], [7.99, 5.61, 6.74], [5.34, 8.75, 7.27]], "O": [[8.74, 8.81, 3.09], [3.35, 3.83, 7.34], [5.66, 2.46, 7.84], [1.16, 8.28, 2.12], [9.28, 3.7, 1.33], [8.32, 5.99, 4.85], [0.12, 4.32, 6.32], [5.22, 8.25, 9.12], [7.16, 8.41, 7.2], [8.29, 5.75, 11.5], [3.2, 7.26, 3.67], [1.76, 2.32, 6.04], [4.58, 0.87, 9.63], [10.77, 9.23, 0.62], [3.55, 3.88, 10.39], [4.03, 4.77, 1.71], [8.56, 9.56, 9.52], [7.27, 5.73, 8.53], [10.59, 6.28, 10.21], [6.14, 5.02, 6.26], [10.67, 11.33, 7.86], [3.25, 7.29, 0.69], [2.7, 9.47, 10.71], [6.82, 6.36, 2.39], [9.47, 6.8, 7.11], [5.5, 2.17, 1.14], [4.48, 1.41, 5.41], [10.46, 11.5, 2.01], [0.94, 4.29, 8.92], [1.23, 7.87, 9.15], [5.39, 10.61, 6.86], [7.59, 11.3, 1.84], [4.54, 10.91, 0.69], [1.6, 10.85, 1.46], [11.08, 3.56, 10.91], [1.62, 1.75, 9.4], [8.76, 3.93, 6.66], [3.82, 10.03, 4.55], [3.42, 6.43, 9.67], [11.0, 6.02, 1.33], [11.46, 6.16, 4.21], [2.8, 4.45, 4.42], [1.73, 2.3, 0.45], [7.38, 8.71, 0.42], [1.7, 5.19, 0.07], [5.57, 5.73, 11.11], [0.11, 8.71, 6.52], [4.69, 7.54, 6.05], [5.77, 3.71, 3.7], [1.49, 11.24, 6.02], [8.04, 1.2, 8.6], [6.58, 3.26, 10.31], [9.45, 10.07, 5.74], [2.32, 0.87, 3.49], [5.25, 0.38, 3.07], [5.76, 8.89, 2.96], [3.24, 9.14, 7.69], [6.91, 0.43, 11.0], [6.99, 0.1, 5.23], [2.04, 6.26, 6.62], [10.46, 0.85, 10.82], [0.25, 2.71, 3.56], [8.62, 2.3, 4.21], [10.87, 0.63, 5.13], [11.55, 9.8, 4.02]]}}, "density": {"method": "The volume that VASP's r²SCAN+rVV10 gave after the learned potential's quench.", "known_error": "It was 4% from the measured density (root mean square) in 45 oxide glasses and dense films.", "g_per_cm3": 5.46}, "thermal_conductivity": {"method": "Calculated by the harmonic theory of Allen and Feldman, in r²SCAN+rVV10 without spin, by our plane-wave PAW DFT code. That relaxed the cell's atoms again at its volume, to 0.003 eV/Å, and found its force constants by perturbation theory, at 500 eV and Γ. They were interpolated to 4×4×4 wavevectors, with the long-ranged forces of the Born charges. A mode's diffusivity sums its couplings to the others by the heat flux, and we gave that sum's delta function a Gaussian's standard deviation of 0.92 meV, which is four spacings of the lower half of the modes. The modes have Bose–Einstein statistics, and the structure is frozen at every temperature. Anharmonicity, the long free paths of sound waves, any electrons' heat and a film's interfaces are left out.", "known_error": "It usually reads low, and it failed its check on films. For about 55 bulk oxide glasses at room temperature, it gave a median 0.8 of the measured value, and 0.65 to 1.1 for eight in ten. About a quarter of those were measured as diffusivities, which we multiplied by our own heat capacities. For 19 oxide and nitride films the median was 0.8 too, but that range was 0.5 to 1.6, and it predicted the changes between one laboratory's films no better than assuming none. In–Zn and In–Ga–Zn oxides read 0.45 to 0.75, and no oxide of Hf or Zr could be checked. Other temperatures are nearly unchecked, and the cold values can be much lower still, as Si₃N₄'s was at 100 K.", "cautions": ["Some of these results are doubtful; see the notes after them."], "at_300_k_w_per_m_k": 0.671, "along_x_y_and_z_at_300_k_w_per_m_k": [0.676, 0.677, 0.66], "by_temperature_w_per_m_k": {"100 K": 0.391, "150 K": 0.502, "200 K": 0.579, "250 K": 0.633, "300 K": 0.671, "400 K": 0.719, "500 K": 0.746, "600 K": 0.762}, "notes_on_the_results": {"cautions": ["In this cell, some interpolated modes away from Γ are imaginary, and are left out."]}}, "dielectric_response": {"method": "Perturbation theory in r²SCAN+rVV10 by our DFT code, on a shifted 2×2×2 mesh, with the ions' part from the harmonic modes at Γ. One soft mode can dominate that part in a cell.", "known_error": "These weren't themselves checked against measurements. In 356 oxide cells both constants were a median 2% above those of a method in VASP, whose static constant erred by about 25% against measured oxides. That one was 1.6 to 1.8 times too high for five of nine films with much La or Zr, and only 0.4 to 0.6 of the four highest measured constants, those of Nb₂O₅, SrTa₂O₆, LaLuO₃ and a bismuth borate.", "electronic_dielectric_constant": 4.14, "static_dielectric_constant": 24.5, "mean_born_charges_e": {"La": 4.3, "Nb": 5.23, "O": -2.45}}, "run_times": ["r²SCAN+rVV10 relaxation, perturbation theory with a field and Allen–Feldman sums in our DFT code (99 atoms): 500 s on 16 vCPUs (AMD EPYC)."]}